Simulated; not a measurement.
{"formula": "CdIn4As4S", "space_group": "R3m", "property": "point defect", "of": {"defect": "interstitial H"}, "method": {"name": "r²SCAN+rVV10 supercell at one k-point, searched from several starting structures in PBEsol, corrected for its size, and set against HSE06's band edges", "program": "VASP 6.6.1, with our DFT code for the band edges and the permittivity, and pydefect 0.10.1 for the correction", "known_error": "Hydrogen's levels were 0.07 eV from measured ones on average in eight semiconductors; formation energies were 0.5 eV off for Schottky and Frenkel pairs, nearly all in halides, and a like calculation of neutral oxygen vacancies was 0.8 eV off."}, "notes": ["Charges from +1 to −1 were calculated, in a supercell of 70 atoms whose images lie 11.3 Å apart. There, at one mean-value k-point, away from Γ, VASP relaxed twelve defect structures with PBEsol, and then, with r²SCAN+rVV10, the best at each charge that the defect held. A relaxation stops, often at its first step in the second functional, once it is predicted to gain under 4 meV more in the first or 8 meV in the second, and that gain is counted. One that runs out of steps may have up to 50 meV left. The size correction (after Kumagai and Oba) uses a static permittivity of 12.6 to 12.9 by axis, from our DFT code's perturbation theory with r²SCAN. That functional gives this crystal a direct gap of only 0.19 eV, so the permittivity is a rough one, from a coarse k-mesh that avoids the points of high symmetry.", "H₂ is taken as no richer than at 1000 K and 1 bar, and all else is at 0 K. Steam and hydrogen's other gaseous compounds are counted only as solids at 0 K, so in a crystal that hydrogen reduces easily the true formation energy is higher."], "caution": "Some of these results are doubtful; see the notes after them.", "structure": {"cell": {"a": 4.275, "c": 52.262}, "sites": [["Cd", "3a", 0, 0, 0], ["In", "3a", 0, 0, 0.1996], ["In", "3a", 0, 0, 0.3983], ["In", "3a", 0, 0, 0.6003], ["In", "3a", 0, 0, 0.7988], ["As", "3a", 0, 0, 0.1489], ["As", "3a", 0, 0, 0.5496], ["As", "3a", 0, 0, 0.7481], ["As", "3a", 0, 0, 0.9504], ["S", "3a", 0, 0, 0.3504]], "relaxed_in": "r²SCAN+rVV10", "starting_structure": "a calculated one from the Materials Project"}, "values": {"host_band_gap_eV": 0.47, "stable_charges": [1, 0], "transition_levels": [{"charges": "+1/0", "above_valence_band_eV": 0.47, "below_conduction_band_eV": 0.0, "kind": "shallow donor"}], "formation_energy_with_fermi_level_at_valence_band_top_eV": {"+1": 1.02, "0": 1.48, "-1": 2.46}, "formation_energy_with_fermi_level_in_mid_gap_eV": 1.25, "growth_for_these_energies": {"favours_the_defect": "most", "chemical_potentials_from_elements_at_0_K_eV": {"H": -0.71}, "in_equilibrium_with": ["H₂ gas at 1000 K and 1 bar"]}}, "ground_state": {"method": "r²SCAN+rVV10", "program": "our DFT code", "energy_above_hull_meV_per_atom": 13, "magnetic_order": "none"}, "notes_on_the_results": {"notes": ["Aligned by the mean electrostatic potential, HSE06's valence-band top lies 0.14 eV below r²SCAN+rVV10's, and its conduction-band bottom 0.17 eV above r²SCAN+rVV10's, whose gap is 0.16 eV with the supercell's settings. Unless it is said below, a deep level stays put while those edges move, so its depth changes by that edge's shift.", "The level (+1/0) is shallow: no deeper state of its electron was found by a search that began in PBEsol, and a hydrogen-like model with a calculated band mass of 0.059 free-electron masses binds it by under 0.01 eV. No negative state was found to be stable in the gap (though the crossing (+1/−1) lies only 0.25 eV inside the conduction band).", "At a charge of +1, it has 1 As at 1.56 Å.", "At a charge of −1 it or the atoms near it can rearrange, but the best such structure that was found misses being stable by 0.51 eV where it comes nearest: it has 1 Cd at 2.02 Å and 1 In at 2.04 Å.", "Only its likeliest places were calculated, so a lower one may have been missed. With so narrow a gap in r²SCAN the bands are far from parabolic, so the band mass is rough, and so is a shallow level's depth. Only the nearest neighbours are listed, so longer bonds may be left out.", "The remaining notes are on the crystal's structure and ground state.", "In r²SCAN+rVV10, a gap as narrow as this crystal's is often half the real one, or less."]}, "run_times": {"this_property": ["Our DFT code, r²SCAN single point, 2 runs (10 atoms): 8 s (49 k-points) and 16 s (169 k-points) on 4 vCPUs (AMD EPYC).", "Our DFT code, r²SCAN single point with band energies, 4 runs (10 atoms, 100 k-points): from 12 s (bands at 8 k-points) to 32 s (bands at 55 k-points) on 4 vCPUs, summing to 70 s.", "Our DFT code, HSE06 single point (10 atoms, 64 k-points): 59 s on 16 vCPUs (AMD EPYC).", "Our DFT code, HSE06 single point with band energies (10 atoms, 64 k-points, bands at 3 k-points): 1.8 min on 16 vCPUs (AMD EPYC).", "Our DFT code, r²SCAN DFPT permittivity and Born charges with their ground state (10 atoms, 25 k-points): 3.0 min on 4 vCPUs (AMD EPYC 9R45).", "Our DFT code, r²SCAN DFPT Γ-point phonons with their ground state (10 atoms, 25 k-points): 42 min on 4 vCPUs (Intel Xeon 6975P-C).", "pydefect, finite-size charge corrections, 12 runs: 2 s each on 4 vCPUs (AMD EPYC), summing to 24 s.", "Its runs, timed or not, include those on the perfect crystal, and any on an element, but not those behind its hull of competing phases."]}}